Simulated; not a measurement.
{"formula": "Ti3O5", "space_group": "C2/m", "property": "surface energy and work function", "of": {"face": "(2 0 -3)", "termination": "half a plane of O, with 2 O at 0.59 Å, O at 0.88 Å, Ti2O at 1.06 Å, Ti at 1.26 Å, Ti at 1.45 Å, Ti2O at 1.65 Å, O at 1.83 Å, 2 O at 2.12 Å, 2 O at 2.75 Å and 2 O at 3.37 Å beneath it as cut"}, "method": {"name": "r²SCAN on a slab", "program": "dft"}, "notes": ["Those differ slightly, which adds to the error of any difference between the runs, and can by itself fail a check.", "The cut leaves half of one plane on each side, and a face that ends in a whole plane can have very different values.", "The cut breaks 15.1 Ti–O (1.87 to 2.23 Å) bonds per nm², for the two new faces together.", "The slab is bare and stoichiometric. A learned potential (PET-OMat) chose its cut and starting positions, from which r²SCAN relaxed it.", "The remaining notes are on the crystal's structure and ground state.", "Without a U, r²SCAN can turn an insulating oxide or halide with moments into a metal.", "r²SCAN can give a metal moments that are too large, or that the real one lacks, and can choose the wrong order."], "caution": "Some of these results are doubtful; see the notes after them.", "structure": {"cell": {"a": 9.762, "b": 3.779, "c": 9.96, "beta": 91.56}, "sites": [["Ti", "4i", 0.1287, 0, 0.0521], ["Ti", "4i", 0.1348, 0, 0.4348], ["Ti", "4i", 0.1968, 0, 0.7561], ["O", "4i", 0.0465, 0, 0.8685], ["O", "4i", 0.0512, 0, 0.6132], ["O", "4i", 0.2338, 0, 0.2507], ["O", "4i", 0.3114, 0, 0.5729], ["O", "4i", 0.3227, 0, 0.9386]], "relaxed_in": "r²SCAN", "starting_structure": "a calculated one from the Materials Project", "slab": {"atoms": 64, "thickness_A": 11.1, "surface_cell": {"a": 3.78, "b": 17.58, "gamma": 83.8}}}, "values": {"surface_energy_J_per_m2": null, "work_function_eV": null}, "ground_state": {"method": "r²SCAN", "program": "dft", "energy_above_hull_meV_per_atom": 11, "magnetic_order": "antiferromagnetic", "kind_of_order_is_decided_in_this_method": false}, "notes_on_the_results": {"notes": ["The slab, or the cell that it's set against, may not have kept the crystal's state of spins and orbitals. More than 3.5 Å below the face, neighbouring atoms move 0.5 Å against each other as the slab relaxes, so it may no longer be a piece of this crystal. So its figures are unreliable, and none is given as a value.", "In r²SCAN+U (U = 1.4 eV on Ti) the crystal has a gap of 0.36 eV. Here it's relaxed and cut without the U, which our slabs keep only for closed shells, or for magnets with a clear gap. The slab's d or f electrons may still have settled in other orbitals than the crystal's, which isn't checked directly.", "The remaining notes are on the crystal's structure and ground state.", "Another structure of this formula, a measured one (COD 2310725) in space group C2/m too but with its atoms arranged differently, lies 6 meV per atom below the crystal.", "The magnetic order is undecided, since the lowest states are too close to rank with confidence."], "on_the_method": {"known_error": "None applies, since it gives no value."}}, "run_times": {"this_property": ["The learned potential PET-OMat, first guess at the structure, which DFT may not use (32 atoms): 13 s on 4 vCPUs (AMD EPYC).", "The learned potential PET-OMat, screening and relaxations of candidate slabs, 4 runs: from 61 s (at most 96 atoms, 1 face) to 4.6 min (at most 96 atoms, 8 faces) on 16 vCPUs, summing to 12 min.", "r²SCAN relaxation in a fixed cell, 3 runs (spin-polarised, cell with vacuum): from 6.0 min (64 atoms, 40 k-points, 7 steps) to 21 min (64 atoms, 30 k-points, 14 steps) on 16 vCPUs (AMD EPYC), summing to 38 min.", "r²SCAN single point, 2 runs (64 atoms, spin-polarised, cell with vacuum): 41 min (90 k-points) and 58 min (60 k-points) on 16 vCPUs (AMD EPYC).", "r²SCAN single point, 5 runs (spin-polarised): from 2.0 min (32 atoms, 630 k-points) to 8.4 min (64 atoms, 90 k-points, cell with vacuum) on 16 vCPUs (AMD EPYC), summing to 22 min.", "r²SCAN relaxation in a fixed cell (64 atoms, 40 k-points, spin-polarised, cell with vacuum, 7 steps): 62 min on 16 vCPUs (AMD EPYC).", "Together these used 62 vCPU-hours.", "These runs were for 4 cuts of its faces together."]}}